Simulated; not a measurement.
{"formula": "Lu2TiO5", "space_group": "Cmcm", "property": "large polarons", "method": {"name": "r²SCAN, by Fröhlich's model and Feynman's solution of it, from the band masses, the Born charges and the vibrations at Γ", "program": "dft", "known_error": "In our tests on six simple semiconductors and halides, the electrons' coupling lay within 20% of the value that follows from measurements in five (listed by Devreese, arXiv:cond-mat/0004497) and was half of it in CuCl (whose measured phonon we took from memory), and holes, edges of d or f bands and compounds of Pb, Bi or Po weren't tested."}, "notes": ["The remaining notes are on the crystal's structure and ground state.", "In a wide-gap oxide of Ti, V, Nb, Ta, Mo or W, the gap in r²SCAN is typically 0 to 15% below the measured edge of absorption, by our tests."], "caution": "Some of these results are doubtful; see the notes after them.", "values": {"electron_frohlich_coupling": null, "electron_polaron_binding_meV": null, "electron_polaron_mass_m_e": null, "hole_frohlich_coupling": null, "hole_polaron_binding_meV": null, "hole_polaron_mass_m_e": null, "mean_longitudinal_polar_phonon_meV": null}, "structure": {"cell": {"a": 4.001, "b": 10.754, "c": 10.31}, "sites": [["Lu", "8f", 0, 0.1428, 0.0691], ["Ti", "4c", 0, 0.8278, 0.25], ["O", "4c", 0, 0.2734, 0.25], ["O", "8f", 0, 0.0501, 0.6226], ["O", "8f", 0, 0.292, 0.5904]], "relaxed_in": "r²SCAN", "starting_structure": "a calculated one from the Materials Project"}, "ground_state": {"method": "r²SCAN", "program": "dft", "energy_above_hull_meV_per_atom": 64, "magnetic_order": "none"}, "notes_on_the_results": {"notes": ["A vibration at Γ is imaginary, at 104i cm⁻¹, so the crystal would distort. That vibration's kinetic energy is 82% Ti and 11% O. The model can't be solved with that vibration. ε∞, which doesn't depend on the vibrations, is 4.18.", "The remaining notes are on the crystal's structure and ground state.", "The crystal lies 64 meV per atom above another structure of this formula, one from the Materials Project in space group Pnma."]}, "run_times": {"this_property": ["r²SCAN DFPT Γ-point phonons, permittivity and Born charges with their ground state (16 atoms, 48 k-points, further k-points of its own for the field's response): 2.1 min on 4 vCPUs (Intel Xeon 6975P-C).", "r²SCAN single point with band energies, 5 runs (16 atoms, 48 k-points): from 14 s (bands at 1 k-point) to 39 s (bands at 56 k-points) on 4 vCPUs (Intel Xeon), summing to 2.0 min.", "r²SCAN single point with band energies (16 atoms, 48 k-points, bands at 197 k-points): 27 s on 16 vCPUs (Intel Xeon).", "Together these used 24 vCPU-minutes."]}}